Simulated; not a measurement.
{"formula": "Ba3TeO6", "space_group": "R-3", "property": "spin–orbit splittings at the band edges", "method": {"name": "r²SCAN with spin–orbit coupling", "program": "dft", "known_error": "In our tests on 11 semiconductors with no atom heavier than tellurium, r²SCAN's split-off energies were typically 5% under the measured ones (in Carrier and Wei, arXiv:cond-mat/0403409), while its gaps are usually too narrow, and its spin splittings have had only one test against measurement (Sakano et al., arXiv:1205.3005)."}, "notes": ["The bands, and so the gap, were made self-consistent with spin–orbit coupling, with no atom moved.", "The crystal has an inversion, which with time reversal keeps every level twofold, so no band's spins are split.", "Coordinates of k are in the reciprocal axes of the conventional cell.", "The remaining notes are on the crystal's structure and ground state.", "The gap in r²SCAN is typically 20 to 30% too narrow, by our tests."], "caution": "The crystal's structure or ground state is in some doubt; see the notes after the results.", "values": {"r²SCAN_gap_without_the_coupling_eV": 4.21, "r²SCAN_gap_with_the_coupling_eV": 4.21, "valence_top_at": "zone-boundary point k = (0.5, 0, 0.5)", "conduction_bottom_at": "Γ", "valence_spin_splitting_meV": 0, "valence_spin_splitting_coefficient_α_eV_Å": 0, "conduction_spin_splitting_meV": 0, "conduction_spin_splitting_coefficient_α_eV_Å": 0}, "structure": {"cell": {"a": 6.321, "c": 14.812}, "sites": [["Ba", "3a", 0, 0, 0], ["Ba", "6c", 0, 0, 0.2564], ["Te", "3b", 0, 0, 0.5], ["O", "18f", 0.0573, 0.454, 0.2425]], "relaxed_in": "r²SCAN", "starting_structure": "a calculated one, made by putting other elements into a structure from the Materials Project or the Crystallography Open Database and relaxing it with the learned potential PET-OMat"}, "ground_state": {"method": "r²SCAN", "program": "dft", "energy_above_hull_meV_per_atom": 17, "magnetic_order": "none"}, "notes_on_the_results": {"notes": ["Without the coupling, neither edge is a threefold level that lies clear of the other bands, so no split-off energy is given.", "The remaining notes are on the crystal's structure and ground state.", "The crystal lies 17 meV per atom above another structure of this formula, one built by analogy with a form of Sr₃TeO₆, in space group P-1."]}, "run_times": {"this_property": ["r²SCAN+SOC single point with band energies (10 atoms, 4×4×4 k-mesh, with a search for the band edges over many further k-points): 8 s on 16 vCPUs (AMD EPYC)."]}}